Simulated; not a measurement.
{"formula": "HfPdSb", "space_group": "Pnma", "property": "Mössbauer parameters", "of": {"nucleus": "121Sb"}, "method": {"name": "r²SCAN", "program": "dft", "known_error": "In our tests its isomer shifts missed 16 measured ones by 0.5 mm/s on average, and its quadrupole couplings missed 83 measured ones of various elements, three of them Sb's, by 10% in the median."}, "notes": ["The parameters are for atoms at rest. Velocities are for the γ ray of 37.13 keV. The coupling is eQVzz, for the ground level's tabulated quadrupole moment Q of −543 mb (Stone, IAEA, INDC(NDS)-0833, 2021).", "The isomer shift is against InSb, from the density at the nucleus by a straight line that is fitted to the measured shifts of 16 sites. In our tests that line put InSb itself at +0.47 mm/s, and not at zero. How well it ranks similar crystals hasn't been tested.", "Spin–orbit coupling is left out, which can move the gradients at and beside Hf and Sb. In our tests it moved some heavy elements' by next to nothing, and Bi's in Bi₂Se₃ by over half.", "Where the asymmetry is near 1, the signs and Vzz's axis say little."], "structure": {"cell": {"a": 6.642, "b": 4.393, "c": 7.951}, "sites": [["Hf", "4c", 0.0166, 0.25, 0.2078], ["Pd", "4c", 0.1662, 0.25, 0.5754], ["Sb", "4c", 0.2578, 0.25, 0.9]], "relaxed_in": "r²SCAN", "starting_structure": "a calculated one from the Materials Cloud three-dimensional crystals database, as copied in the data set Massive Atomic Diversity"}, "values": {"sites": {"Sb": {"isomer_shift_mm_per_s": 2.77, "quadrupole_coupling_mm_per_s": -4.78, "Vzz_1e21_V_per_m2": 10.9, "asymmetry": 0.81, "Vzz_axis": "at 24° to its shortest bond (to Pd)"}}}, "ground_state": {"method": "r²SCAN", "program": "dft", "energy_above_hull_meV_per_atom": 117, "magnetic_order": "none"}, "notes_on_the_results": {"notes": ["By Löwdin's projections, Sb's valence shell holds 1.44 s and 3.69 p electrons, of which the p orbital along the axis of Vzz holds 1.17 electrons, and the two across it 1.26 each on average. These counts move charge from anions to cations, so they compare only between sites with like neighbours, and to about 0.03 electron. In our tests an imbalance of under 0.2 electron followed the gradient poorly. In a few test crystals an s electron was worth about −19 mm/s of shift, and a p electron +1."]}, "run_times": {"this_property": ["r²SCAN single point with electric field gradients, 2 runs (12 atoms): 13 s (400 k-points) and 21 s (792 k-points) on 16 vCPUs (AMD EPYC).", "r²SCAN single point (12 atoms, 400 k-points): 20 s on 16 vCPUs (AMD EPYC).", "Together these used 14 vCPU-minutes."]}}